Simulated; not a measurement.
{"formula": "SrIn2P2", "space_group": "P6_3/mmc", "property": "point defect", "of": {"defect": "Se on P's site"}, "method": {"name": "DD-RSH-CAM supercell at one k-point, with the atoms held where r²SCAN+rVV10 left them after a search in PBEsol, and corrected for its size", "program": "VASP 6.6.1, with our DFT code for the band gap and the permittivities, and pydefect 0.10.1 for the correction", "known_error": "Seventeen donors' levels were 0.19 eV from measured ones on average, but the six deeper than 0.1 eV were 0.4 off and the worst 1.7."}, "notes": ["Charges from +1 to −1 were calculated, in a supercell of 70 atoms whose images lie 10.9 Å apart. There, at one mean-value k-point, away from Γ, VASP relaxed ten defect structures with PBEsol, and then, with r²SCAN+rVV10, the best at each charge that the defect held. A relaxation stops, often at its first step in the second functional, once it is predicted to gain under 4 meV more in the first or 8 meV in the second, and that gain is counted. One that runs out of steps may have up to 50 meV left. The size correction (after Kumagai and Oba) uses a static permittivity of 14.6 to 17.9 by axis.", "Only the nearest neighbours are listed, so longer bonds may be left out."], "caution": "Some of these results are doubtful; see the notes after them.", "values": {"host_band_gap_eV": 1.03, "stable_charges": [1, 0], "further_charges_may_be_stable": true, "transition_levels": [{"charges": "+1/0", "above_valence_band_eV": null, "below_conduction_band_eV": null}]}, "structure": {"cell": {"a": 4.105, "c": 17.855}, "sites": [["Sr", "2a", 0, 0, 0], ["In", "4f", "1/3", "2/3", 0.1722], ["P", "4f", "1/3", "2/3", 0.6087]], "relaxed_in": "r²SCAN+rVV10", "starting_structure": "a measured one from the Crystallography Open Database"}, "ground_state": {"method": "r²SCAN+rVV10", "program": "our DFT code", "energy_above_hull_meV_per_atom": 0, "magnetic_order": "none"}, "notes_on_the_results": {"notes": ["VASP then ran DD-RSH-CAM on three of the defect's structures and on the perfect cell, with the atoms held. Those are the states that were stable in r²SCAN or might become so, and the hybrid hasn't tested any other charge. The valence-band top is the perfect cell's highest level, moved by r²SCAN's step from its k-point to the true top, and the gap of 1.0 eV is DD-RSH-CAM's by our DFT code. DD-RSH-CAM's share of exact exchange falls from 100% at short range to 10% at long range, which is the inverse of the crystal's electronic permittivity, and is half way between at 0.4 Å.", "As the Fermi level rises through the gap, the defect's charge goes from +1 to 0. (+1/0) isn't settled: at a charge of 0, the search for a trapped electron found only one that has at most a quarter of its orbital on any one atom, and whose depth this method can't give. It isn't known whether the defect can turn negative.", "Counting from the valence-band top, the study from r²SCAN+rVV10's energies, in HSE06's gap of 1.0 eV, has (+1/0) not settled.", "At a charge of +1, it has 3 In at 2.80 Å and 3 Sr at 3.17 Å, where P had 3 In at 2.63 Å and 3 Sr at 3.06 Å.", "These further numbers aren't settled. By DD-RSH-CAM's own states, at +1, 0 and −1, (+1/0) lies 0.04 eV inside the conduction band.", "The remaining notes are on the crystal's structure and ground state.", "Learned potentials relaxed some other structures of this formula and put them higher, and DFT didn't calculate them, so one may still be lower.", "At its size, the gap in r²SCAN+rVV10 is typically 20 to 40% too narrow, by our tests, and can be under half the real one."]}, "run_times": {"this_property": ["Our DFT code, r²SCAN DFPT permittivity and Born charges with their ground state (10 atoms, 243 k-points, further k-points of its own for the field's response): 42 s on 16 vCPUs (AMD EPYC).", "Our DFT code, RPA@r²SCAN dielectric matrix at one q-point with its ground state (10 atoms, 4 k-points, 1,087 empty bands, 150 eV screening cutoff): 21 s on 16 vCPUs (AMD EPYC).", "Our DFT code, DD-RSH-CAM single point (10 atoms, 98 k-points): 52 s on 16 vCPUs (AMD EPYC).", "Our DFT code, DD-RSH-CAM's screened stand-in single point with band energies (10 atoms, 98 k-points, bands at 1 k-point): 42 s on 16 vCPUs (AMD EPYC).", "Our DFT code, r²SCAN single point, 2 runs (10 atoms): 7 s (72 k-points) and 9 s (243 k-points) on 4 vCPUs (AMD EPYC).", "Our DFT code, r²SCAN single point with band energies, 3 runs (10 atoms): from 9 s (128 k-points, bands at 13 k-points) to 19 s (128 k-points, bands at 66 k-points) on 4 vCPUs (AMD EPYC), summing to 38 s.", "Our DFT code, HSE06 single point with band energies (10 atoms, 98 k-points, bands at 1 k-point): 42 s on 16 vCPUs (AMD EPYC).", "Our DFT code, r²SCAN DFPT Γ-point phonons, permittivity and Born charges with their ground state (10 atoms, 128 k-points, further k-points of its own for the field's response): 60 s on 16 vCPUs (AMD EPYC).", "pydefect, finite-size charge corrections, 26 runs: 2 to 4 s each on 4 vCPUs, summing to 68 s.", "Its runs, timed or not, include those on the perfect crystal, and the semilocal search for the defect's structures."]}}